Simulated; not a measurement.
{"formula": "Cs3Ca2Br4Cl3", "space_group": "Immm", "property": "band gap", "method": {"name": "HSE06, without phonons or spin–orbit coupling, but for the values that name the coupling", "program": "dft"}, "notes": ["Coordinates of k are in the reciprocal axes of the conventional cell."], "structure": {"cell": {"a": 5.362, "b": 5.638, "c": 28.581}, "sites": [["Cs", "2a", 0, 0, 0], ["Cs", "4i", 0, 0, 0.1807], ["Ca", "4i", 0, 0, 0.4053], ["Br", "4i", 0, 0, 0.3052], ["Br", "4j", 0.5, 0, 0.0915], ["Cl", "2c", 0.5, 0.5, 0], ["Cl", "4j", 0.5, 0, 0.407]], "relaxed_in": "r²SCAN+rVV10", "starting_structure": "a calculated one from the Alexandria database"}, "values": {"band_gap_eV": 5.97, "gap_type": "indirect", "valence_top_at": "zone-boundary point k = (0.5, 0.5, 0)", "conduction_bottom_at": "Γ", "least_direct_gap_eV": 6.06, "least_direct_gap_at": "Γ", "band_gap_with_spin_orbit_eV": 5.9}, "ground_state": {"method": "r²SCAN+rVV10", "program": "dft", "energy_above_hull_meV_per_atom": 8, "band_gap_eV": 5.34, "magnetic_order": "none"}, "notes_on_the_results": {"notes": ["The gap with spin–orbit coupling is HSE06's, less the 0.07 eV that the coupling takes from the gap in r²SCAN on this structure."], "on_the_method": {"known_error": "In our tests on ten ionic halides to which it gave 4 to 6 eV, HSE06 was 1.1 to 2.6 eV narrower than the measured band gap."}}, "run_times": {"this_property": ["HSE06 single point with band energies (12 atoms, 25 k-points, bands at 5 k-points): 25 s on 16 vCPUs (Intel Xeon).", "r²SCAN single point, 2 runs (12 atoms): 6 s (25 k-points) and 10 s (96 k-points) on 4 vCPUs (AMD EPYC).", "r²SCAN single point with band energies (12 atoms, 25 k-points, bands at 47 k-points): 4 s on 16 vCPUs (AMD EPYC).", "r²SCAN single point with band energies (12 atoms, 25 k-points, bands at 9 k-points): 9 s on 4 vCPUs (AMD EPYC).", "r²SCAN+SOC single point with band energies (12 atoms, 25 k-points, with a search for the band edges over many further k-points): 22 s on 16 vCPUs (Intel Xeon).", "Together these used 15 vCPU-minutes.", "Of these, the runs added for a study of the band edges with spin–orbit coupling (methods run: r²SCAN, r²SCAN+SOC) used 8.6 vCPU-minutes.", "A calculation may also rest on runs that weren't added for it."]}}